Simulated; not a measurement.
{"formula": "Li3Pd", "space_group": "Fm-3m", "property": "Bader charges", "method": {"name": "r²SCAN, with Bader's analysis of the density", "program": "our DFT code", "known_error": "In our tests on over 100 crystals, our DFT code's and VASP's mean charges of an element differed by 0.01 e in the median, and by about 0.3 e at most, in perchlorates, where our DFT code's match a calculation with all the electrons."}, "notes": ["A Bader charge is not an oxidation state: in a salt it's usually smaller, and in an alloy it also counts how the atoms share the space.", "Our own script averages the atoms' charges, and gives any maximum of the density on a bond between two like atoms of a non-metal or metalloid to those atoms.", "Electrons between the atoms, as in an electride, count as an atom's unless the density has a maximum there."], "structure": {"cell": {"a": 6.14}, "sites": [["Li", "4a", 0, 0, 0], ["Li", "8c", 0.25, 0.25, 0.25], ["Pd", "4b", 0.5, 0.5, 0.5]], "relaxed_in": "r²SCAN", "starting_structure": "a measured one from the Crystallography Open Database"}, "values": {"mean_charges_e": {"Li": 0.84, "Pd": -2.52}, "mean_basin_volumes_Å3": {"Li": 3.7, "Pd": 46.8}}, "ground_state": {"method": "r²SCAN", "program": "our DFT code", "energy_above_hull_meV_per_atom": 6, "magnetic_order": "none"}, "run_times": {"this_property": ["Our DFT code, r²SCAN single point with Bader charges (4 atoms, 15×15×15 k-mesh): 6 s on 4 vCPUs (AMD EPYC)."]}}